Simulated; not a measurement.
{"formula": "Sr(BF4)2", "space_group": "C2/m", "property": "refractive index and optical absorption", "method": {"name": "r²SCAN by independent particles, moved to HSE06's gap, without excitons, local fields, phonons or spin–orbit coupling", "program": "dft", "known_error": "In our tests on 54 crystals with direct gaps over 1.2 eV, it missed the refractive index measured below the gap by 3% on average, while Abbe numbers were about a quarter too high, and absorption near the edge was often only half the measured."}, "notes": ["The onsets rest on HSE06's gap, which is too narrow in such halides, and leave out excitons, which lower a real edge and so take back part of that error. In our tests on five, that gap lay from 1.5 eV under the measured edge of absorption to 0.3 above it.", "The remaining notes are on the crystal's structure and ground state.", "The gap of a halide in r²SCAN is typically 25 to 35% too narrow, by our tests."], "structure": {"cell": {"a": 11.887, "b": 4.893, "c": 4.644, "beta": 111.22}, "sites": [["Sr", "2a", 0, 0, 0], ["B", "4i", 0.3468, 0, 0.3965], ["F", "4i", 0.2219, 0, 0.3138], ["F", "4i", 0.4026, 0, 0.7223], ["F", "8j", 0.1165, 0.2657, 0.7176]], "relaxed_in": "r²SCAN", "starting_structure": "a calculated one from the Alexandria database"}, "values": {"refractive_index_at_long_wavelengths": 1.4, "electronic_permittivity": 1.95, "refractive_index_at_589_nm": 1.4, "birefringence_at_long_wavelengths": 0.008, "birefringence_at_589_nm": 0.009, "abbe_number": 150, "onset_of_direct_absorption_at_1_per_μm_eV": 11.22, "onset_above_band_gap_eV": 0.52, "onset_of_direct_absorption_at_10_per_μm_eV": 11.57, "direct_absorption_at_589_nm_per_μm": 0, "efficiency_of_an_ideal_solar_cell_0.5_μm_thick_by_direct_absorption_percent": 0.0}, "ground_state": {"method": "r²SCAN", "program": "dft", "energy_above_hull_meV_per_atom": 11, "magnetic_order": "none"}, "notes_on_the_results": {"notes": ["Every transition is moved up by 1.47 eV, which makes the least direct gap 10.76 eV, as in HSE06. The band gap in HSE06 is 10.70 eV, and without phonons nothing is absorbed between the two.", "The transition across r²SCAN's least direct gap, at Γ, is forbidden or nearly so: its Kane energy 2|p|²/m is under 0.01 eV. The first transition at that point whose mean Kane energy is 1 eV or more lies 0.49 eV higher.", "Direct absorption that is under 1 per μm, but can still matter in a thick piece, begins at the least direct gap of 10.76 eV.", "Some polarisation reaches 1 per μm at 11.07 eV, and at 11.31 eV all of them do, a spread of 0.24 eV. The first polarisation lies along b and the last at 14° from a, 90° apart.", "Up to 18 eV, the mean ε₂, smoothed by 0.1 eV, has a peak of 1.6 at 13.9 eV.", "The remaining notes are on the crystal's structure and ground state.", "The crystal lies 11 meV per atom above another structure of this formula, in space group Pbca."]}, "run_times": {"this_property": ["HSE06 single point with band energies (11 atoms, 48 k-points, bands at 3 k-points): 9 s on 16 vCPUs (AMD EPYC).", "r²SCAN single point with independent-particle optics (11 atoms, 144 k-points, 72-point k-mesh for the optics, 79 bands, k·p interpolation between the k-points): 41 s on 4 vCPUs (AMD EPYC).", "r²SCAN single point with independent-particle optics (11 atoms, 144 k-points, 1 k-point for the optics, 32 empty bands): 14 s on 4 vCPUs (AMD EPYC).", "Together these used 6.1 vCPU-minutes."]}}